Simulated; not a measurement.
{"series": "addition to dangling bonds, as the face changes (reaction: C₂H₂(g) → C₂H₂*; crystal: diamond; cover of the other sites: H)", "what_changes": "the face", "about": "These values are gathered from the members' own records, and the series may have further members that aren't given here. A pair of members is compared in the methods that have both. The methods disagree on it if two put it in opposite orders, each by more than any stated margin, and it's otherwise too close to tell if one is within that margin. Signs are counted likewise. A percentage is null where the mean size is within the margin. Agreement between methods doesn't show that they're right.", "quantities": [{"quantity": "the adsorption energy, in eV", "methods_and_checks": ["Plane-wave PAW DFT on slabs in the DFT code, with no zero-point terms. A learned potential proposed the structures, r²SCAN+rVV10 converged them, and any other method is a single point on those. This sort of step missed our check against measurements. Against the measured activation energy of acetylene's sticking on Si(001), with zero-point terms added and the lowest of our mechanisms, r²SCAN+rVV10 was 0.50 eV too low (311% of its size). On the same structures the error was 0.48 eV (302%) in HSE06-D3(BJ), 0.41 eV (255%) in rev-vdW-DF2, 0.01 eV (6%) in RPBE. An apparent activation energy of sticking is only a rough measure of the saddle's energy from the gas. RPBE has no dispersion term, so can put a state that dispersion binds, as it does a large adsorbed molecule, far too high. The methods' agreement is therefore also counted without it."], "members": [{"member": "(001)-2×1, at the two atoms of one dimer (bare C and bare C)", "r²SCAN+rVV10": -0.23, "HSE06-D3(BJ)": -0.26, "rev-vdW-DF2": -0.22, "RPBE": 0.01, "ωB97M-V": -0.25}, {"member": "(111), at two neighbouring top atoms (bare C and bare C)", "note": "Its own record lists a doubt.", "r²SCAN+rVV10": -0.19, "HSE06-D3(BJ)": -0.19, "rev-vdW-DF2": -0.22, "RPBE": 0.18, "ωB97M-V": -0.22}], "agreement": {"margin": 0.03, "all methods but RPBE": {"on_each_member's_sign": {"agree": 2, "disagree": 0}, "on_each_pair's_order": {"agree": 0, "disagree": 0, "too_close_to_tell": 1}}, "all methods": {"on_each_member's_sign": {"agree": 0, "disagree": 1, "too_close_to_tell": 1}, "on_each_pair's_order": {"agree": 0, "disagree": 0, "too_close_to_tell": 1}}, "HSE06-D3(BJ) against r²SCAN+rVV10": {"on_each_member's_sign": {"agree": 2, "disagree": 0}, "on_each_pair's_order": {"agree": 1, "disagree": 0}, "mean_difference": -0.015, "mean_absolute_difference_as_percent_of_the_mean_size": 7.1, "mean_absolute_difference_in_changes_between_members_as_percent_of_their_mean_size": 75.0}, "rev-vdW-DF2 against r²SCAN+rVV10": {"on_each_member's_sign": {"agree": 2, "disagree": 0}, "on_each_pair's_order": {"agree": 0, "disagree": 0, "too_close_to_tell": 1}, "mean_difference": -0.01, "mean_absolute_difference_as_percent_of_the_mean_size": 9.5, "mean_absolute_difference_in_changes_between_members_as_percent_of_their_mean_size": 100.0}, "ωB97M-V against r²SCAN+rVV10": {"on_each_member's_sign": {"agree": 2, "disagree": 0}, "on_each_pair's_order": {"agree": 0, "disagree": 0, "too_close_to_tell": 1}, "mean_difference": -0.025, "mean_absolute_difference_as_percent_of_the_mean_size": 11.9, "mean_absolute_difference_in_changes_between_members_as_percent_of_their_mean_size": 25.0}, "RPBE against r²SCAN+rVV10": {"on_each_member's_sign": {"agree": 0, "disagree": 1, "too_close_to_tell": 1}, "on_each_pair's_order": {"agree": 1, "disagree": 0}, "mean_difference": 0.305, "mean_absolute_difference_as_percent_of_the_mean_size": 145.2, "mean_absolute_difference_in_changes_between_members_as_percent_of_their_mean_size": 325.0}}}, {"quantity": "the reaction energy, in eV", "methods_and_checks": ["Plane-wave PAW DFT on slabs in the DFT code, with no zero-point terms. A learned potential proposed the structures, r²SCAN+rVV10 converged them, and any other method is a single point on those. This sort of step missed our check against measurements. Against the measured activation energy of acetylene's sticking on Si(001), with zero-point terms added and the lowest of our mechanisms, r²SCAN+rVV10 was 0.50 eV too low (311% of its size). On the same structures the error was 0.48 eV (302%) in HSE06-D3(BJ), 0.41 eV (255%) in rev-vdW-DF2, 0.01 eV (6%) in RPBE. An apparent activation energy of sticking is only a rough measure of the saddle's energy from the gas. RPBE has no dispersion term, so can put a state that dispersion binds, as it does a large adsorbed molecule, far too high. The methods' agreement is therefore also counted without it."], "members": [{"member": "(001)-2×1, at the two atoms of one dimer (bare C and bare C)", "r²SCAN+rVV10": -3.76, "HSE06-D3(BJ)": -3.99, "rev-vdW-DF2": -3.59, "RPBE": -2.89, "ωB97M-V": -3.81}, {"member": "(111), at two neighbouring top atoms (bare C and bare C)", "note": "Its own record lists a doubt.", "r²SCAN+rVV10": -4.3, "HSE06-D3(BJ)": -4.65, "rev-vdW-DF2": -4.52, "RPBE": -3.56, "ωB97M-V": -4.77}], "agreement": {"margin": 0.03, "all methods but RPBE": {"on_each_member's_sign": {"agree": 2, "disagree": 0}, "on_each_pair's_order": {"agree": 1, "disagree": 0}}, "all methods": {"on_each_member's_sign": {"agree": 2, "disagree": 0}, "on_each_pair's_order": {"agree": 1, "disagree": 0}}, "HSE06-D3(BJ) against r²SCAN+rVV10": {"on_each_member's_sign": {"agree": 2, "disagree": 0}, "on_each_pair's_order": {"agree": 1, "disagree": 0}, "mean_difference": -0.29, "mean_absolute_difference_as_percent_of_the_mean_size": 7.2, "mean_absolute_difference_in_changes_between_members_as_percent_of_their_mean_size": 22.2}, "rev-vdW-DF2 against r²SCAN+rVV10": {"on_each_member's_sign": {"agree": 2, "disagree": 0}, "on_each_pair's_order": {"agree": 1, "disagree": 0}, "mean_difference": -0.025, "mean_absolute_difference_as_percent_of_the_mean_size": 4.8, "mean_absolute_difference_in_changes_between_members_as_percent_of_their_mean_size": 72.2}, "ωB97M-V against r²SCAN+rVV10": {"on_each_member's_sign": {"agree": 2, "disagree": 0}, "on_each_pair's_order": {"agree": 1, "disagree": 0}, "mean_difference": -0.26, "mean_absolute_difference_as_percent_of_the_mean_size": 6.5, "mean_absolute_difference_in_changes_between_members_as_percent_of_their_mean_size": 77.8}, "RPBE against r²SCAN+rVV10": {"on_each_member's_sign": {"agree": 2, "disagree": 0}, "on_each_pair's_order": {"agree": 1, "disagree": 0}, "mean_difference": 0.805, "mean_absolute_difference_as_percent_of_the_mean_size": 20.0, "mean_absolute_difference_in_changes_between_members_as_percent_of_their_mean_size": 24.1}}}]}